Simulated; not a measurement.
{"formula": "CePtGa3", "space_group": "I4mm", "property": "electric field gradients and quadrupole couplings", "method": {"name": "r²SCAN", "program": "dft", "known_error": "These runs use the DFT code's usual PAW data, as the ground state did."}, "notes": ["The gradients are for atoms at rest. Vzz is the tensor's principal value of largest size. A coupling is the size of eQVzz/h, for the isotope's tabulated quadrupole moment Q (Stone, IAEA, INDC(NDS)-0833, 2021). A site's number counts its element's sites in the structure's order.", "Spin–orbit coupling is left out, which can move the gradients at and beside Ce and Pt. In our tests it moved some heavy elements' by next to nothing, and Bi's in Bi₂Se₃ by over half.", "We haven't compared a gradient at Pt with measurement, so the known error doesn't cover it.", "The gradients are those of the magnetic state, whose order, uneven filling of the orbitals or slight distortion can give a site a gradient or an asymmetry that the structure's symmetry forbids. Where it makes a site's atoms differ, the largest is given. An NQR line leaves out the hyperfine field of that order, which would split it.", "The remaining notes are on the crystal's structure and ground state.", "r²SCAN leaves the 4f electron of trivalent Ce at the Fermi level, which can make an insulator a metal. A partly filled 4f shell has several states in r²SCAN, and a calculation can end in one that is up to 0.1 eV per atom above the lowest.", "r²SCAN can give a metal moments that are too large, or that the real one lacks, and can choose the wrong order."], "caution": "Some of these results are doubtful; see the notes after them.", "values": {"sites": {"Ce": {"Vzz_1e21_V_per_m2": null}, "Pt": {"Vzz_1e21_V_per_m2": -1.44, "asymmetry": 0.44, "Vzz_axis": "towards a neighbouring Ga"}, "Ga1": {"Vzz_1e21_V_per_m2": -2.93, "asymmetry": 0.06, "isotope": "69Ga", "quadrupole_coupling_size_MHz": 12.1, "highest_NQR_line_MHz": 6.07}, "Ga2": {"Vzz_1e21_V_per_m2": 9.37, "asymmetry": 0.13, "isotope": "69Ga", "quadrupole_coupling_size_MHz": 38.7, "highest_NQR_line_MHz": 19.4}}}, "structure": {"cell": {"a": 4.323, "c": 10.498}, "sites": [["Ce", "2a", 0, 0, 0], ["Pt", "2a", 0, 0, 0.3575], ["Ga", "2a", 0, 0, 0.5901], ["Ga", "4b", 0, 0.5, 0.2391]], "relaxed_in": "r²SCAN", "starting_structure": "a calculated one from the Open Quantum Materials Database"}, "ground_state": {"method": "r²SCAN", "program": "dft", "energy_above_hull_meV_per_atom": 6, "magnetic_order": "antiferromagnetic", "kind_of_order_is_decided_in_this_method": false}, "notes_on_the_results": {"notes": ["In 10²¹ V/m², Vzz comes out as +5.28 (asymmetry 0.05) at Ce. That isn't given as a value, since the f shell may be partly filled, and this calculation can't be relied on for which of its orbitals are filled.", "At Pt, a coarser mesh of k-points changes the gradient by 13%.", "By Löwdin's projections in the DFT code, Pt's d orbitals hold 8.97 electrons, and dxy + dx²−y² − (dxz + dyz)/2 − dz² is +0.01, with z along the axis of Vzz. These counts move charge from anions to cations, so they compare only between sites with like neighbours, and to about 0.03 electron. A positive imbalance makes Vzz more positive, but uneven p orbitals, which aren't counted, often outweigh it.", "The gradient at Pt is what is left of large parts that cancel.", "At Ga1 and Ga2, a coarser mesh of k-points may change the gradient by up to a quarter, or by 0.04 × 10²¹ V/m² where it is small.", "The remaining notes are on the crystal's structure and ground state.", "The crystal lies 6 meV per atom above another structure of this formula, one built by analogy in space group Cmcm.", "The magnetic order is undecided, since the lowest states are too close to rank with confidence."]}, "run_times": {"this_property": ["r²SCAN single point with electric field gradients (10 atoms, 2,304 k-points, spin-polarised): 2.7 min on 16 vCPUs (Intel Xeon).", "r²SCAN single point with electric field gradients on a coarser k-mesh as a check (10 atoms, 972 k-points, spin-polarised): 3.4 min on 16 vCPUs (Intel Xeon).", "r²SCAN single point (10 atoms, 480 k-points, spin-polarised): 4.2 min on 16 vCPUs (AMD EPYC).", "Together these used 2.7 vCPU-hours."]}}